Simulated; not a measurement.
{"formula": "V6IrAl", "space_group": "Pm-3", "property": "plasma frequency and Fermi velocity", "method": {"name": "r²SCAN", "program": "The DFT code and BoltzTraP2 26.3.1", "known_error": "In our tests on 28 metals, its plasma frequencies missed the measured ones by 13% in the median and were mostly too high, most of all in the magnets Fe and FeSn, at 1.7 and 2.6 times the measured."}, "notes": ["BoltzTraP2 interpolated the bands from 121 irreducible k-points. The sums over the Fermi surface are at 300 K, without spin–orbit coupling. The plasma frequency is Drude's, unscreened. All electrons are taken to have one mean free path λ, which isn't calculated. Correlations that make electrons heavier are left out."], "values": {"plasma_frequency_eV": 3.0, "rms_fermi_velocity_1e5_m_per_s": 2.3, "resistivity_times_mean_free_path_1e-16_ohm_m2": 14.3}, "structure": {"cell": {"a": 4.76}, "sites": [["V", "6f", 0.2476, 0, 0.5], ["Ir", "1a", 0, 0, 0], ["Al", "1b", 0.5, 0.5, 0.5]], "relaxed_in": "r²SCAN", "starting_structure": "a calculated one from the Open Quantum Materials Database"}, "ground_state": {"method": "r²SCAN", "program": "dft", "energy_above_hull_meV_per_atom": 30, "magnetic_order": "none"}, "notes_on_the_results": {"notes": ["On their own k-mesh, these sums have 0.88 states per eV and atom at the Fermi level."]}, "run_times": {"this_property": ["r²SCAN single point with band energies, 2 runs (8 atoms, 432 k-points): 11 s (bands at 48 k-points) and 16 s (bands at 121 k-points) on 4 vCPUs (AMD EPYC).", "r²SCAN single point with band energies (8 atoms, 432 k-points, bands at 320 k-points): 10 s on 16 vCPUs (AMD EPYC).", "BoltzTraP2, band interpolation and Boltzmann transport, 2 runs (8 atoms, 6 bands): 4 s (121 irreducible k-points) and 5 s (48 irreducible k-points) on 4 vCPUs.", "Together these used 5.1 vCPU-minutes."]}}